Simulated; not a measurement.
{"formula": "Y2O2S", "space_group": "P-3m1", "property": "point defect", "of": {"defect": "interstitial S"}, "method": {"name": "HSE06 supercell at one k-point, with the atoms held where r²SCAN left them after a search in PBEsol, and corrected for its size", "program": "VASP 6.6.1, with our DFT code for the band gap and the permittivities, and pydefect 0.10.1 for the correction"}, "notes": ["Charges from +2 to −2 were calculated, in a supercell of 60 atoms whose images lie 10.1 Å apart. There, at one mean-value k-point, away from Γ, VASP relaxed 22 defect structures with PBEsol, and then, with r²SCAN, the best at each charge that the defect held. A relaxation stops, often at its first step in the second functional, once it is predicted to gain under 4 meV more in the first or 8 meV in the second, and that gain is counted. One that runs out of steps may have up to 50 meV left. The size correction (after Kumagai and Oba) uses a static permittivity of 13.1 to 13.6 by axis.", "Only its likeliest places were calculated, so a lower one may have been missed. Only the nearest neighbours are listed, so longer bonds may be left out.", "The remaining notes are on the crystal's structure and ground state.", "The gap in r²SCAN is typically 20 to 30% too narrow, by our tests."], "caution": "Some of these results are doubtful; see the notes after them.", "structure": {"cell": {"a": 3.792, "c": 6.6}, "sites": [["Y", "2d", "1/3", "2/3", 0.2831], ["O", "2d", "1/3", "2/3", 0.6292], ["S", "1a", 0, 0, 0]], "relaxed_in": "r²SCAN", "starting_structure": "a calculated one from the Materials Project"}, "values": {"host_band_gap_eV": 4.14, "stable_charges": [0, -2], "further_charges_may_be_stable": true, "transition_levels": [{"charges": "0/-2", "above_valence_band_eV": 2.59, "below_conduction_band_eV": 1.55}]}, "ground_state": {"method": "r²SCAN", "program": "our DFT code", "energy_above_hull_meV_per_atom": 0, "magnetic_order": "none"}, "notes_on_the_results": {"notes": ["VASP then ran HSE06 on four of the defect's structures and on the perfect cell, with the atoms held. Those are the states that were stable in r²SCAN or might become so, and the hybrid hasn't tested any other charge. The valence-band top is the perfect cell's highest level, moved by r²SCAN's step from its k-point to the true top, and the gap of 4.1 eV is HSE06's by our DFT code.", "As the Fermi level rises through the gap, the defect's charge goes from 0 to −2. (0/−2) lies 2.59 eV above the valence-band top and 1.55 eV below the conduction-band bottom. It takes more than one electron at once (negative U), and there the charge −1 lies 0.88 eV higher. No positive state was found to be stable in the gap.", "Counting from the valence-band top, the study from r²SCAN's energies, in the same gap, has (0/−2) at 2.48 eV.", "At a charge of −2, it has 6 Y at 2.59 Å and 6 O at 2.62 Å. At a charge of 0, it has 1 S at 1.97 Å, and one S atom has moved 1.0 Å away from it.", "At a charge of +1, r²SCAN's own state would be stable. It is left out, since this method can't put a further hole's energy on the same footing as the trapped first one's, so the defect may well turn positive.", "HSE06 often makes so wide a gap too narrow, by a few tenths of an eV or, in the widest, by over 2 eV, so levels may lie further from one edge or both than is given, and one just inside the true gap may be missed."], "on_the_method": {"known_error": "This sort of defect wasn't checked systematically, but donors' levels deeper than 0.1 eV were 0.3 eV from measured ones on average, and anion vacancies' 0.5 eV."}}, "run_times": {"this_property": ["Our DFT code, r²SCAN single point (5 atoms, 144 k-points): 5 s on 4 vCPUs (Intel Xeon).", "Our DFT code, HSE06 single point with band energies (5 atoms, 75 k-points, bands at 3 k-points): 10 s on 16 vCPUs (AMD EPYC).", "Our DFT code, r²SCAN single point with band energies (5 atoms, 288 k-points, bands at 4 k-points): 6 s on 4 vCPUs (AMD EPYC).", "Our DFT code, r²SCAN DFPT Γ-point phonons, permittivity and Born charges with their ground state (5 atoms, 144 k-points, further k-points of its own for the field's response): 19 s on 4 vCPUs (AMD EPYC).", "pydefect, finite-size charge corrections, 27 runs: 2 to 5 s each on 4 vCPUs, summing to 68 s.", "Its runs, timed or not, include those on the perfect crystal, and the semilocal search for the defect's structures."]}}